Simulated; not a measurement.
{"formula": "InS", "space_group": "P6_3/mmc", "property": "Seebeck coefficient against doping and temperature", "of": {"carriers": "holes"}, "method": {"name": "Boltzmann equation at a constant relaxation time, on r²SCAN's bands with spin–orbit coupling and without rVV10", "program": "The DFT code and BoltzTraP2 26.3.1", "known_error": "In our only tests with gaps over 1 eV in r²SCAN, on three oxides and TiCoSb, whose gaps reach 2.2 eV, it fell short of all 14 measured coefficients, typically by a third. Our checks add no k-points between the lines that a note describes, so a value can occasionally be off by several times what they show, above all where many bands cross near an edge, as in a supercell."}, "notes": ["Each mass is that of one parabolic band with as many holes and the same conductivity or Seebeck coefficient.", "The values without an axis are for grains of all orientations side by side.", "While one sign of carrier conducts, the coefficient depends on how the relaxation time changes with energy, and not on its length. The second set of values has scattering in proportion to the density of states, which in doped crystals missed measurements by more, nearly always falling short, and sometimes had the wrong sign.", "The highest power factor is sought among the dopings of 10¹⁷ to 10²¹ per cm³ that give the coefficient the carriers' own sign, and leave the Fermi level within 0.5 eV of the gap.", "Doping only moves the Fermi level in the static crystal's bands, which is crude at 10²¹ per cm³. Phonon drag and polarons are left out, and whether the crystal can be so doped or so heated isn't calculated.", "The remaining notes are on the crystal's structure and ground state.", "The gap in r²SCAN+rVV10 is typically 20 to 30% too narrow, by our tests."], "structure": {"cell": {"a": 3.869, "c": 16.309}, "sites": [["In", "4f", "1/3", "2/3", 0.1645], ["S", "4f", "1/3", "2/3", 0.5928]], "relaxed_in": "r²SCAN+rVV10", "starting_structure": "a guess, made by putting other elements into another crystal's structure, and relaxing or resizing it with learned potentials"}, "values": {"net_doping_per_cm3": [1e+18, 1e+19, 1e+20, 1e+21], "seebeck_coefficient_microvolt_per_K": {"300 K": [468, 273, 105, 32], "600 K": [558, 361, 176, 54], "900 K": [612, 415, 224, 75]}, "seebeck_coefficient_with_scattering_by_density_of_states_microvolt_per_K": {"300 K": [421, 228, 68, 20], "600 K": [508, 312, 130, 25], "900 K": [556, 363, 174, 33]}, "seebeck_coefficient_by_axis_microvolt_per_K": {"a": {"300 K": [489, 294, 125, 38], "600 K": [590, 393, 206, 70], "900 K": [648, 452, 260, 99]}, "c": {"300 K": [465, 270, 101, 30], "600 K": [552, 355, 169, 47], "900 K": [603, 406, 214, 65]}}, "conductivity_over_relaxation_time_1e18_per_ohm_m_s": {"300 K": [0.064, 0.64, 5.6, 37], "600 K": [0.055, 0.55, 5.1, 37], "900 K": [0.049, 0.49, 4.7, 36]}, "conductivity_over_relaxation_time_by_axis_1e18_per_ohm_m_s": {"a": {"300 K": [0.013, 0.13, 1.4, 17], "600 K": [0.014, 0.14, 1.5, 17], "900 K": [0.015, 0.15, 1.5, 16]}, "c": {"300 K": [0.17, 1.6, 14, 77], "600 K": [0.14, 1.4, 12, 78], "900 K": [0.12, 1.2, 11, 74]}}, "undoped_seebeck_coefficient_microvolt_per_K": {"600 K": -436, "900 K": -302}, "undoped_seebeck_coefficient_with_scattering_by_density_of_states_microvolt_per_K": {"600 K": -1027, "900 K": -693}, "undoped_seebeck_coefficient_by_axis_microvolt_per_K": {"a": {"600 K": -916, "900 K": -617}, "c": {"600 K": 11, "900 K": 13}}, "undoped_conductivity_over_relaxation_time_1e18_per_ohm_m_s": {"600 K": 1.6e-05, "900 K": 0.0017}, "undoped_conductivity_over_relaxation_time_by_axis_1e18_per_ohm_m_s": {"a": {"600 K": 1.1e-05, "900 K": 0.0013}, "c": {"600 K": 2.4e-05, "900 K": 0.0026}}, "undoped_carriers_of_each_sign_per_cm3": {"600 K": 83000000000000.0, "900 K": 1e+16}, "fermi_level_below_the_valence_band_top_eV": {"300 K": [-0.08, -0.02, 0.08, 0.36], "600 K": [-0.21, -0.09, 0.05, 0.35], "900 K": [-0.37, -0.19, 0.01, 0.34]}, "conductivity_mass_in_electron_masses": {"300 K": [0.44, 0.44, 0.5, 0.76], "600 K": [0.51, 0.51, 0.55, 0.76], "900 K": [0.57, 0.57, 0.6, 0.79]}, "seebeck_mass_in_electron_masses": {"300 K": [0.82, 0.82, 0.82, 1.1], "600 K": [0.83, 0.83, 0.84, 0.91], "900 K": [0.84, 0.84, 0.84, 0.87]}, "highest_power_factor_over_relaxation_time_1e10_W_per_m_K2_s": {"300 K": 6.6, "600 K": 16, "900 K": 27}, "doping_at_that_power_factor_per_cm3": {"300 K": 5e+19, "600 K": 1e+20, "900 K": 3e+20}, "seebeck_coefficient_at_that_power_factor_microvolt_per_K": {"300 K": 149, "600 K": 149, "900 K": 153}, "gap_of_these_bands_eV": 1.28}, "ground_state": {"method": "r²SCAN+rVV10", "program": "dft", "energy_above_hull_meV_per_atom": 13, "magnetic_order": "none"}, "notes_on_the_results": {"notes": ["The bands have a gap of 1.28 eV, against a gap of 1.28 eV without spin–orbit coupling.", "The sums count the calculated bands' states within 1.2 eV of the band edges, with BoltzTraP2's limit on the Fermi function's argument (fd._FD_XMAX) set to 60. For the second set, our script finds the mean squared velocity at each energy in bins of 0.005 meV, on up to eight randomly shifted k-meshes.", "BoltzTraP2 interpolated the bands from 166 k-points that symmetry leaves distinct, and misses further points near the edges by about 1 meV. The crystal's lattice planes lie up to 16.3 Å apart, so each k-point near a band edge was put on a line of 12 across the zone, at right angles to those planes. As a check, the sums were repeated with lines of half as many, and with a Fourier series that is smoother from one line to the next, each time with other random shifts. That changes the given tables of Seebeck coefficients and conductivities by 5% or less, with a coefficient's size taken as at least 86 μV/K and at most 500.", "The undoped values hang on the gap, and the coefficient above all on the assumption that electrons and holes have the same relaxation time. At 600 and 900 K they hold only for a perfect crystal, since a real one's defects can outnumber so few carriers. At 300 K so few carriers cross the gap that they aren't given.", "The remaining notes are on the crystal's structure and ground state.", "The crystal lies 13 meV per atom above another structure of this formula, a measured one (COD 1540925) in space group Pnnm."]}, "run_times": {"this_property": ["r²SCAN single point, 2 runs (8 atoms): 7 s (72 k-points) and 11 s (300 k-points) on 4 vCPUs (AMD EPYC).", "r²SCAN single point with band energies, 2 runs (8 atoms, 72 k-points): 6 s (bands at 3 k-points) and 12 s (bands at 56 k-points) on 4 vCPUs (AMD EPYC).", "r²SCAN+SOC single point with band energies, 3 runs (8 atoms, 72 k-points): from 8 s (bands at 28 k-points) to 14 s (bands at 23 k-points) on 16 vCPUs, summing to 36 s.", "r²SCAN+SOC single point with band energies (8 atoms, 72 k-points, bands at 103 k-points): 39 s on 4 vCPUs (Intel Xeon).", "BoltzTraP2, band interpolation and Boltzmann transport, 3 runs (8 atoms, 5 bands): from 7 s (166 irreducible k-points) to 10 s (136 irreducible k-points) on 4 vCPUs (AMD EPYC), summing to 24 s.", "Together these used 16 vCPU-minutes."]}}